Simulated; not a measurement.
{"series": "Selective deposition: each precursor, with no inhibitor, on two surfaces. The first is bare Co(0001), and the second is amorphous SiO₂ with 4.1 OH per nm²", "what_changes": "the precursor", "about": "These values are gathered from the members' own records, and the series may have further members that aren't given here. A pair of members is compared in the methods that have both. The methods disagree on it if two put it in opposite orders, each by more than any stated margin, and it's otherwise too close to tell if one is within that margin. Signs are counted likewise. A percentage is null where the mean size is within the margin. Agreement between methods doesn't show that they're right.", "quantities": [{"quantity": "the precursor's binding energy on the first clean surface less that on the second, in eV, which is negative where the first binds it more strongly", "methods_and_checks": ["Plane-wave PAW DFT, on periodic slabs. Learned potentials quenched any glass and proposed the poses and paths, and r²SCAN+rVV10 refined the lowest, so it gives the structures, bond lengths and charges. The other functionals' energies are single points on those structures, with hybrids only where the slab has a gap. A lower pose or path may exist, and only a few sorts of first reaction were searched. This method's transition states missed our check against measurements: r²SCAN+rVV10 put 18 of 19, mostly of small molecules on silicon and metals, lower against the gas than experiments do, and was off by 0.38 eV on average (76% of their mean size, or 3.7 decades in a rate at 250 °C), and rev-vdW-DF2 by 0.30 eV (59%). A second check judged r²SCAN+rVV10's mean errors by pass marks that we fixed beforehand. Its measurements are mostly of small molecules, and its desorptions mostly of weakly bound ones, near 200 K. The 55 free-energy barriers to desorption from metals were 22% off, mostly too high, which passes, but is no better than guessing one value for all (rev-vdW-DF2 was 30% off, mostly too low, and misses). Without Au and Ag r²SCAN+rVV10's error is 32%, which would miss. The 31 on bare oxides and graphite were 18% off, which passes (rev-vdW-DF2 was 29% off, and misses). The 20 prefactors of desorption were 1.5 decades off, mostly too high, which only just passes, but is no better than guessing one value for all. The 16 free-energy barriers to a first reaction on metals were 26% off, mostly too low, which misses (rev-vdW-DF2 was 26% off, mostly too low, and misses). The 14 free-energy barriers to a layer's decomposition on metals were 51% off, mostly too high, which misses, and is no better than guessing one value for all (rev-vdW-DF2 was 50% off, and misses). The worst was four times too high, in a perfect layer that left its fragments no free site, and 3 more layers gave no value. The 10 chances that a precursor reacts at a collision were 4.2 decades off, too high in 8, which misses, and is no better than guessing one value for all (rev-vdW-DF2 was 4.0 decades off, too high in 8, and misses). About half of those references are our estimates from the dose that saturates a face, whereas the calculation is for its best site. The 12 chances that H₂ or CH₄ reacts at a collision with a metal were 1.6 decades off, too high in 12, which passes (rev-vdW-DF2 was 1.0 decades off, too high in 10, and passes). The 43 full layers' densities were 27% off, which misses. On metals the outcome was right for 42 of 43 molecules that react on heating, and 18 of 27 that leave whole, which misses. Another 5 of its slowest cases hadn't ended. No rate was checked for a precursor of Mo, Ru or Hf, on a native oxide, or for any precursor on a layer. These are calculated steps on ideal slabs, and no forecast of whether or where a film grows, even where the methods agree. A rule that we built on such steps called 22 of 50 published cases of selective deposition rightly (44%), where always saying “no selectivity” gets 25."], "members": [{"member": "AlMe₂(OiPr) [isopropoxodimethylaluminium]", "r²SCAN+rVV10": -0.06, "rev-vdW-DF2": 0.07, "optB88-vdW": 0.24}, {"member": "AlMe₃ [trimethylaluminium]", "note": "Its binding on Co(0001) has these doubts. The bound molecule has a bond far longer than in the gas (Al–C, by 27%), so it's only loosely called whole. The search for poses also met a reacted state (AlMe₃ → AlCH₃* + CH₃* + CH₃*) at about -2.4 eV in r²SCAN+rVV10, below the bound molecule and every product on the surface that is given. No path to it is given, so the molecule may be held more firmly than these values and rates suggest.", "r²SCAN+rVV10": -0.41, "rev-vdW-DF2": -0.4, "optB88-vdW": -0.19}, {"member": "CCTBA [dicobalt hexacarbonyl tert-butylacetylene]", "r²SCAN+rVV10": -3.48, "rev-vdW-DF2": -3.48, "optB88-vdW": -2.64}, {"member": "Co(CO)₃(NO) [tricarbonyl(nitrosyl)cobalt]", "r²SCAN+rVV10": -1.97, "rev-vdW-DF2": -1.99, "optB88-vdW": -1.65}, {"member": "Co(iPr-amd)₂ [bis(N,N'-diisopropylacetamidinato)cobalt]", "note": "Its binding on Co(0001) has these doubts. The bound molecule has a bond far longer than in the gas (Co–N, by 31%), so it's only loosely called whole.", "r²SCAN+rVV10": -1.53, "rev-vdW-DF2": -1.43, "optB88-vdW": -1.16}, {"member": "CoCp(CO)₂ [dicarbonyl(cyclopentadienyl)cobalt]", "r²SCAN+rVV10": -1.74, "rev-vdW-DF2": -1.71, "optB88-vdW": -1.32}, {"member": "CoCp₂ [bis(cyclopentadienyl)cobalt]", "note": "Its binding on Co(0001) has these doubts. The bound molecule comes within 2.1 Å of its periodic image, so its energy includes that contact. The bound molecule has a bond far longer than in the gas (Co–C, by 62%), so it's only loosely called whole. Its binding, and the barriers that count from it, are those of a molecule that has already opened or partly come apart.", "r²SCAN+rVV10": -0.97, "rev-vdW-DF2": -0.6, "optB88-vdW": -0.3}, {"member": "Hf(MeCp)₂Me(OMe) [methoxo(methyl)bis(methylcyclopentadienyl)hafnium]", "r²SCAN+rVV10": -0.06, "rev-vdW-DF2": 0.21, "optB88-vdW": 0.54}, {"member": "Hf(NEtMe)₄ [tetrakis(ethylmethylamido)hafnium]", "r²SCAN+rVV10": -0.9, "rev-vdW-DF2": -0.56, "optB88-vdW": -0.32}, {"member": "Hf(NO₃)₄ [tetrakis(nitrato)hafnium]", "note": "Its binding on Co(0001) has these doubts. The search for poses also met a reacted state (Hf(NO₃)₄ → HfN₄O₁₁* + O*) at about -9.1 eV in r²SCAN+rVV10, below the bound molecule and every product on the surface that is given. No path to it is given, so the molecule may be held more firmly than these values and rates suggest.", "r²SCAN+rVV10": -1.08, "rev-vdW-DF2": -0.75, "optB88-vdW": -0.63}, {"member": "Hf(OiPr)₄ [tetraisopropoxohafnium]", "r²SCAN+rVV10": -0.95, "rev-vdW-DF2": -0.48, "optB88-vdW": -0.34}, {"member": "HfCl₄ [hafnium tetrachloride]", "r²SCAN+rVV10": -0.87, "rev-vdW-DF2": -0.82, "optB88-vdW": -0.58}, {"member": "HfCp(NMe₂)₃ [(cyclopentadienyl)tris(dimethylamido)hafnium]", "note": "Its binding on Co(0001) has these doubts. The bound molecule comes within 2.1 Å of its periodic image, so its energy includes that contact. Its binding on SiO₂ has these doubts. One of its paths starts from a minimum at about -1.8 eV in r²SCAN+rVV10, which lies below the bound molecule but wasn't counted as whole. A molecule that settles there is held more firmly, and may face higher barriers, than is given.", "r²SCAN+rVV10": -0.76, "rev-vdW-DF2": -0.37, "optB88-vdW": -0.13}, {"member": "HfCp(OMe)₃ [(cyclopentadienyl)trimethoxohafnium]", "note": "Its binding on Co(0001) has these doubts. The bound molecule comes within 2.7 Å of its periodic image, so its energy includes that contact.", "r²SCAN+rVV10": -0.62, "rev-vdW-DF2": -0.17, "optB88-vdW": -0.06}, {"member": "HfCpCl₃ [trichloro(cyclopentadienyl)hafnium]", "r²SCAN+rVV10": -1.04, "rev-vdW-DF2": -0.89, "optB88-vdW": -0.59}, {"member": "HfCp₂Cl₂ [dichlorobis(cyclopentadienyl)hafnium]", "note": "Its binding on Co(0001) has these doubts. The bound molecule comes within 2.3 Å of its periodic image, so its energy includes that contact. The bound molecule has a bond far longer than in the gas (Hf–C, by 94%), so it's only loosely called whole. Its binding, and the barriers that count from it, are those of a molecule that has already opened or partly come apart.", "r²SCAN+rVV10": -0.47, "rev-vdW-DF2": -0.5, "optB88-vdW": -0.02}, {"member": "HfCp₂Me₂ [bis(cyclopentadienyl)dimethylhafnium]", "r²SCAN+rVV10": -0.13, "rev-vdW-DF2": 0.07, "optB88-vdW": 0.39}, {"member": "HfI₄ [hafnium tetraiodide]", "r²SCAN+rVV10": -2.99, "rev-vdW-DF2": -2.91, "optB88-vdW": -2.51}, {"member": "Mo(CO)₆ [hexacarbonylmolybdenum]", "note": "Its binding on Co(0001) has these doubts. The search for poses also met a reacted state (Mo(CO)₆ → MoC₅O₅* + CO*) at about -4.1 eV in r²SCAN+rVV10, below the bound molecule and every product on the surface that is given. No path to it is given, so the molecule may be held more firmly than these values and rates suggest.", "r²SCAN+rVV10": -1.99, "rev-vdW-DF2": -1.89, "optB88-vdW": -1.43}, {"member": "Mo(C₆H₆)₂ [bis(benzene)molybdenum]", "note": "Its binding on Co(0001) has these doubts. The bound molecule comes within 1.8 Å of its periodic image, so its energy includes that contact. The bound molecule has a bond far longer than in the gas (Mo–C, by 135%), so it's only loosely called whole. Its binding, and the barriers that count from it, are those of a molecule that has already opened or partly come apart. Its binding on SiO₂ has these doubts. ", "r²SCAN+rVV10": -1.03, "rev-vdW-DF2": -1.23, "optB88-vdW": -0.88}, {"member": "Mo(MeCp)(CO)₂(NO) [dicarbonyl(methylcyclopentadienyl)(nitrosyl)molybdenum]", "note": "Its binding on SiO₂ has these doubts. D3's coefficients for Mo switch near these structures, by a step of about 0.09 eV for each such atom, so HSE06-D3(BJ)'s values are less sure.", "r²SCAN+rVV10": -2.08, "rev-vdW-DF2": -2.04, "optB88-vdW": -1.56}, {"member": "Mo(NMe₂)₄ [tetrakis(dimethylamido)molybdenum]", "note": "Its binding on Co(0001) has these doubts. The bound molecule comes within 2.6 Å of its periodic image, so its energy includes that contact.", "r²SCAN+rVV10": -1.55, "rev-vdW-DF2": -1.24, "optB88-vdW": -1.13}, {"member": "Mo(NtBu)₂(NMe₂)₂ [bis(tert-butylimido)bis(dimethylamido)molybdenum]", "r²SCAN+rVV10": -1.48, "rev-vdW-DF2": -0.95, "optB88-vdW": -0.73}, {"member": "Mo(PhEt)₂ [bis(ethylbenzene)molybdenum]", "note": "Its binding on Co(0001) has these doubts. The bound molecule has a bond far longer than in the gas (Mo–C, by 101%), so it's only loosely called whole. Its binding, and the barriers that count from it, are those of a molecule that has already opened or partly come apart. Its binding on SiO₂ has these doubts. ", "r²SCAN+rVV10": -0.75, "rev-vdW-DF2": -0.61, "optB88-vdW": -0.31}, {"member": "Mo(cht)(CO)₃ [tricarbonyl(cycloheptatriene)molybdenum]", "note": "Its binding on SiO₂ has these doubts. The loss of its triene wasn't among the sorts that were searched, and might be faster than any that is given.", "r²SCAN+rVV10": -1.73, "rev-vdW-DF2": -1.61, "optB88-vdW": -1.06}, {"member": "MoCl₅ [molybdenum pentachloride]", "note": "Its binding on Co(0001) has these doubts. The bound molecule has a bond far longer than in the gas (Mo–Cl, by 22%), so it's only loosely called whole.", "r²SCAN+rVV10": -3.65, "rev-vdW-DF2": -3.03, "optB88-vdW": -2.72}, {"member": "MoCp₂H₂ [bis(cyclopentadienyl)dihydridomolybdenum]", "note": "Its binding on Co(0001) has these doubts. The bound molecule comes within 2.6 Å of its periodic image, so its energy includes that contact. The bound molecule has a bond far longer than in the gas (Mo–C, by 74%), so it's only loosely called whole. Its binding, and the barriers that count from it, are those of a molecule that has already opened or partly come apart.", "r²SCAN+rVV10": -0.79, "rev-vdW-DF2": -0.91, "optB88-vdW": -0.6}, {"member": "MoOCl₄ [tetrachlorooxomolybdenum]", "note": "Its binding on Co(0001) has these doubts. The bound molecule has a bond far longer than in the gas (Mo–Cl, by 22%), so it's only loosely called whole.", "r²SCAN+rVV10": -3.4, "rev-vdW-DF2": -2.67, "optB88-vdW": -2.49}, {"member": "MoO₂Br₂ [dibromodioxomolybdenum]", "note": "Its binding on Co(0001) has these doubts. The bound molecule has a bond far longer than in the gas (Mo–Br, by 21%), so it's only loosely called whole.", "r²SCAN+rVV10": -2.22, "rev-vdW-DF2": -1.75, "optB88-vdW": -1.48}, {"member": "Ru(C₆H₆)(chd) [(benzene)(1,3-cyclohexadiene)ruthenium]", "note": "Its binding on Co(0001) has these doubts. The bound molecule comes within 1.9 Å of its periodic image, so its energy includes that contact. The bound molecule has a bond far longer than in the gas (Ru–C, by 141%), so it's only loosely called whole. Its binding, and the barriers that count from it, are those of a molecule that has already opened or partly come apart. Its binding on SiO₂ has these doubts. ", "r²SCAN+rVV10": -1.25, "rev-vdW-DF2": -0.97, "optB88-vdW": -0.62}, {"member": "Ru(EtCp)(NC₄H₄) [(ethylcyclopentadienyl)(pyrrolyl)ruthenium]", "note": "Its binding on Co(0001) has these doubts. The bound molecule comes within 2.3 Å of its periodic image, so its energy includes that contact. The bound molecule has a bond far longer than in the gas (Ru–C, by 97%), so it's only loosely called whole. Its binding, and the barriers that count from it, are those of a molecule that has already opened or partly come apart.", "r²SCAN+rVV10": -1.36, "rev-vdW-DF2": -1.3, "optB88-vdW": -1.02}, {"member": "Ru(EtCp)(dmpd) [(2,4-dimethylpentadienyl)(ethylcyclopentadienyl)ruthenium]", "note": "Its binding on Co(0001) has these doubts. The lowest pose, at -2.00 eV in r²SCAN+rVV10, has one of the molecule's own bonds open. It isn't taken as the bound molecule, as a reaction's path opens such a bond on its way. That can be easy, and a molecule that settles in that pose is held more firmly, and may face higher barriers, than is given. No result was reached for scission of its Ru–EtCp bond, which might be fast.", "r²SCAN+rVV10": 0.0, "rev-vdW-DF2": 0.13, "optB88-vdW": 0.28}, {"member": "Ru(PhEt)(Et-chd) [(1-ethyl-1,4-cyclohexadiene)(ethylbenzene)ruthenium]", "note": "Its binding on Co(0001) has these doubts. The bound molecule has a bond far longer than in the gas (Ru–C, by 108%), so it's only loosely called whole. Its binding, and the barriers that count from it, are those of a molecule that has already opened or partly come apart. Its binding on SiO₂ has these doubts. ", "r²SCAN+rVV10": -0.98, "rev-vdW-DF2": -0.76, "optB88-vdW": -0.32}, {"member": "Ru(acac)₂(CO)₂ [bis(acetylacetonato)dicarbonylruthenium]", "note": "Its binding on Co(0001) has these doubts. The bound molecule comes within 2.4 Å of its periodic image, so its energy includes that contact. The bound molecule has a bond far longer than in the gas (Ru–O, by 110%), so it's only loosely called whole. Its binding, and the barriers that count from it, are those of a molecule that has already opened or partly come apart. Its binding on SiO₂ has these doubts. D3's coefficients for Ru switch near these structures, by a step of about 0.09 eV for each such atom, so HSE06-D3(BJ)'s values are less sure.", "r²SCAN+rVV10": -0.99, "rev-vdW-DF2": -0.57, "optB88-vdW": -0.15}, {"member": "Ru(chd)(CO)₃ [tricarbonyl(1,3-cyclohexadiene)ruthenium]", "r²SCAN+rVV10": -1.86, "rev-vdW-DF2": -1.79, "optB88-vdW": -1.25}, {"member": "Ru(cymene)(chd) [(1,3-cyclohexadiene)(p-cymene)ruthenium]", "note": "Its binding on Co(0001) has these doubts. The lowest pose, at -2.58 eV in r²SCAN+rVV10, has one of the molecule's own bonds open. It isn't taken as the bound molecule, as a reaction's path opens such a bond on its way. That can be easy, and a molecule that settles in that pose is held more firmly, and may face higher barriers, than is given. No result was reached for scission of one of its C–H bonds, which might be fast. No result was reached for scission of its Ru–cymene bond, which might be fast. Its binding on SiO₂ has these doubts. ", "r²SCAN+rVV10": -0.22, "rev-vdW-DF2": -0.02, "optB88-vdW": 0.36}, {"member": "Ru(dmpd)₂ [bis(2,4-dimethylpentadienyl)ruthenium]", "note": "Its binding on Co(0001) has these doubts. The lowest pose, at -2.34 eV in r²SCAN+rVV10, has one of the molecule's own bonds open. It isn't taken as the bound molecule, as a reaction's path opens such a bond on its way. That can be easy, and a molecule that settles in that pose is held more firmly, and may face higher barriers, than is given.", "r²SCAN+rVV10": -0.07, "rev-vdW-DF2": 0.15, "optB88-vdW": 0.45}, {"member": "Ru(tmm)(CO)₃ [tricarbonyl(trimethylenemethane)ruthenium]", "note": "Its binding on Co(0001) has these doubts. The bound molecule has a bond far longer than in the gas (Ru–C, by 59%), so it's only loosely called whole. Its binding, and the barriers that count from it, are those of a molecule that has already opened or partly come apart.", "r²SCAN+rVV10": -2.16, "rev-vdW-DF2": -1.95, "optB88-vdW": -1.48}, {"member": "RuCpEt(CO)₂ [dicarbonyl(cyclopentadienyl)(ethyl)ruthenium]", "note": "Its binding on SiO₂ has these doubts. D3's coefficients for Ru switch near these structures, by a step of about 0.08 eV for each such atom, so HSE06-D3(BJ)'s values are less sure.", "r²SCAN+rVV10": -1.22, "rev-vdW-DF2": -1.03, "optB88-vdW": -0.61}, {"member": "Ta(NMe₂)₅ [pentakis(dimethylamido)tantalum]", "note": "Its binding on Co(0001) has these doubts. The bound molecule comes within 2.8 Å of its periodic image, so its energy includes that contact.", "r²SCAN+rVV10": -0.16, "rev-vdW-DF2": -0.06, "optB88-vdW": 0.01}, {"member": "Ti(NMe₂)₄ [tetrakis(dimethylamido)titanium]", "note": "Its binding on Co(0001) has these doubts. The bound molecule comes within 2.2 Å of its periodic image, so its energy includes that contact.", "r²SCAN+rVV10": -0.96, "rev-vdW-DF2": -0.64, "optB88-vdW": -0.46}, {"member": "WCl₅ [tungsten pentachloride]", "note": "Its binding on Co(0001) has these doubts. The program warned of the electronic state or energy of the bound molecule (changed order).", "r²SCAN+rVV10": -3.0, "rev-vdW-DF2": -2.79, "optB88-vdW": -2.56}, {"member": "WF₆ [tungsten hexafluoride]", "r²SCAN+rVV10": -0.26, "rev-vdW-DF2": 0.26, "optB88-vdW": 0.34}]}, {"quantity": "log₁₀ of the precursor's uptake on the first surface over that on the second, at 250 °C"}]}